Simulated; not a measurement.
{"formula": "BaTiO3", "space_group": "P4mm", "property": "a dopant's or impurity's charge states, levels and formation energy", "of": {"defect": "C on Ba's site"}, "series": ["Guests on Ba's site in BaTiO3 (P4mm)", "C on Ba's site in different crystals"], "results": {"r²SCAN": {"method": {"name": "r²SCAN supercell at one k-point, searched from several starting structures in PBEsol, corrected for its size, and set against HSE06's band edges, with the energies of the states that are stable or nearly so from a larger supercell of 130 atoms", "program": "VASP 6.6.1 for the supercells and the alignment of the band edges, and our DFT code for the host's permittivities, gap in HSE06 and competing phases, with our own scripts for the search, the relaxations and the size correction", "known_error": "As it's run here, against 16 measured levels of s and p elements on a site (12 in Si or Ge), this method was 0.09 eV off on average, or 7% of the gap (34% at worst), where guessing mid-gap is 31% off. That passed our mark. It gave no value for 2 more. The tests of the method as it's run here weren't blind: the calculation, and our rules for which values count, were refined after results on those cases had been seen, though nothing was fitted to them. Formation energies were checked only for 8 interstitial 3d metals in Si, and were 0.43 eV (16%) from measured ones on average, and mostly too low.", "formation_energies": "They are VASP's, all lowered by 0.27 eV, which is our DFT code's difference from it on single points at a charge of +2, each with its own elements. That is because VASP's PAW files here are lighter. At a charge of 0 the shifted energy still lies about 0.27 eV below our DFT code's."}, "values": {"host_band_gap_in_HSE06_eV": 3.31, "stable_charges": [2, 0], "further_charges_may_be_stable": true, "transition_levels": [{"charges": "+2/0", "above_valence_band_eV": 3.08, "below_conduction_band_eV": 0.22}], "formation_energy_with_fermi_level_at_valence_band_top_eV": {"+2": -1.73, "0": 4.43}, "formation_energy_with_fermi_level_in_mid_gap_eV": 1.57, "growth_for_these_energies": {"favours_the_defect": "most", "chemical_potentials_from_elements_at_0_K_eV": {"C": 0.0, "Ba": -4.21}, "in_equilibrium_with": ["elemental C", "solid BaCO₃ from the Materials Project", "solid Ba₄Ti₁₃O₃₀ from the Materials Project"]}}, "bader_charges": {"method": "Bader's partition of r²SCAN's density in our DFT code, on VASP's structures and spins, in units of e. They are usually much smaller than formal charges.", "by_the_cell's_charge": {"+2": {"guest": 2.3, "atom_that_it_replaces": 1.57, "nearest_neighbours": [{"element": "O", "count": 3, "mean_charge": -1.28, "in_the_perfect_crystal": -1.3}]}, "0": {"guest": 1.14, "atom_that_it_replaces": 1.57, "nearest_neighbours": [{"element": "O", "count": 2, "mean_charge": -1.32, "in_the_perfect_crystal": -1.3}]}}}, "second_code": {"method": "Our DFT code repeated the stable states in r²SCAN as single points on VASP's structures and spins, with its own PAW files and its own energies of the elements. It then searched each for a lower electronic state, with the spin free and the atoms held. The structures, the band edges, any change in a larger supercell and any hydrogen-like estimate are taken from the first calculation, so those aren't checked.", "levels_above_valence_band": {"(+2/0)": {"VASP_eV": 3.08, "dft_eV": 3.22, "difference_as_percent_of_the_gap": 4.0}}, "formation_energy_from_the_elements_in_mid_gap": {"VASP_eV": 6.06, "dft_eV": 5.79, "difference_as_percent": -4.5}, "search_by_charge": {"+2": "It found no state more than 0.05 eV lower.", "0": "It found no state more than 0.05 eV lower."}}}, "HSE06": {"method": {"name": "HSE06 supercell at one k-point, with the atoms relaxed from where r²SCAN left them after a search in PBEsol, and corrected for its size, with r²SCAN's changes of energy in a larger supercell of 130 atoms", "program": "Our DFT code, after the semilocal runs in VASP 6.6.1, with our own scripts for the search, the relaxations and the size correction", "known_error": "As it's run here, against 18 measured levels of s and p elements on a site (13 in Si or Ge), this method was 0.08 eV off on average, or 9% of the gap (36% at worst), and mostly too high, where guessing mid-gap is 32% off. That passed our mark. The tests of the method as it's run here weren't blind: the calculation, and our rules for which values count, were refined after results on those cases had been seen, though nothing was fitted to them."}, "values": {"host_band_gap_eV": 3.35, "stable_charges": [2, 0], "further_charges_may_be_stable": true, "transition_levels": [{"charges": "+2/0", "above_valence_band_eV": 3.34, "below_conduction_band_eV": 0.0}]}}, "DD-RSH-CAM": {"method": {"name": "DD-RSH-CAM supercell at one k-point, with the atoms relaxed from where r²SCAN left them after a search in PBEsol, and corrected for its size, with r²SCAN's changes of energy in a larger supercell of 130 atoms", "program": "Our DFT code, after the semilocal runs in VASP 6.6.1, with our own scripts for the search, the relaxations and the size correction", "known_error": "As it's run here, against 16 measured levels of s and p elements on a site (13 in Si or Ge), this method was 0.10 eV off on average, or 10% of the gap (42% at worst), and mostly too high, where guessing mid-gap is 31% off. That passed our mark. It gave no value for 2 more. The tests of the method as it's run here weren't blind: the calculation, and our rules for which values count, were refined after results on those cases had been seen, though nothing was fitted to them."}, "values": {"host_band_gap_eV": 4.31, "stable_charges": [2, 0], "further_charges_may_be_stable": true, "transition_levels": [{"charges": "+2/0", "above_valence_band_eV": 3.96, "below_conduction_band_eV": 0.35}]}}}, "agreement": "The functionals r²SCAN, HSE06 and DD-RSH-CAM agree that this defect can turn positive (a donor level), and that it is stable at a charge of +2 and 0. A level counts here however deep it is, and needn't dope the crystal. Further charges may be stable in each. The one level that can be compared is (+2/0): r²SCAN, HSE06 and DD-RSH-CAM put it 93%, 100% and 92% of the way up their gaps, and differ by 8% of the gap. These results aren't independent: the hybrids start from r²SCAN's structures and spins, or from each other's, and try no other charge, and r²SCAN takes HSE06's band edges.", "formation_energy_from_the_elements_in_mid_gap": {"about": "The guest comes from its element at 0 K, and any atom that it replaces returns to its own, so no compound limits their chemical potentials. The Fermi level is in the middle of HSE06's gap, and each method has its own lowest charge there. The elements have r²SCAN's structures and magnetic orders in each method, but for weak moments and moves worth under 0.05 eV, and any change that r²SCAN found in a larger supercell is added in each. Unless it's noted otherwise, the r²SCAN and rev-vdW-DF2 values are VASP's, shifted by our DFT code's difference from it on single points in r²SCAN. The HSE06 value comes from the same code and supercells as its levels, with no dispersion forces. The rev-vdW-DF2 value comes from single points in VASP on r²SCAN's structures and spins, at each charge within 0.5 eV of the lowest in r²SCAN. HSE06's and rev-vdW-DF2's formation energies haven't been checked against measurements. The shift of VASP's values is 0.27 eV downwards.", "r²SCAN": {"program": "VASP, shifted towards our DFT code", "charge": 2, "energy_eV": 5.79}, "HSE06": {"program": "our DFT code", "charge": 2, "energy_eV": 4.99, "by_charge_with_fermi_level_at_valence_band_top_eV": {"+2": 1.64, "0": 8.32}}, "rev-vdW-DF2": {"program": "VASP, shifted towards our DFT code", "charge": 2, "energy_eV": 5.86}, "agreement": {"on_the_sign": "they agree", "spread_eV": 0.87, "spread_as_percent_of_the_mean_size": 16}}, "explaining_quantities": {"about": "These are for the first supercell, and the charges that came out stable, except those whose energy is only an estimate. Each functional relaxes from the last one's structure, and stops once it's predicted to gain under 8 meV more (16 in r²SCAN, after its first step), so distances may be a few hundredths of an Å off its own minimum, or still the last one's. One k-point can split bonds that should be equal, by as much as 6% for a soft centre in a narrow gap, and so a splitting of that size doesn't show a real distortion. A guest's move off its site may be false too. Orbitals are Kohn–Sham ones at the supercell's one k-point, which misses the band edges, and count from that functional's own valence-band top with no correction for the cell's charge, so they aren't transition levels. The nearest atoms needn't all be bonded.", "host_band_edges_on_r²SCAN's_structure_with_the_mean_potentials_aligned": {"r²SCAN": {"valence_band_top_eV": 0.0, "conduction_band_bottom_eV": 2.18}, "HSE06": {"valence_band_top_eV": -0.72, "conduction_band_bottom_eV": 2.58}}, "r²SCAN": {"moments_and_shares": "within VASP's atomic spheres", "nearest_atoms_of_the_replaced_atom_Å": {"O": [2.8, 2.8, 2.81, 2.81, 2.81, 2.81, 2.81, 2.81, 2.91, 2.91, 2.92, 2.92]}, "by_charge": {"+2": {"nearest_atoms_Å": {"O": [1.28, 1.29, 1.31, 2.91, 2.98, 3.01, 3.22, 3.23], "Ti": [2.67, 2.68, 3.36], "Ba": [2.82]}, "guest_off_its_site_Å": 1.71, "largest_move_of_a_host_atom_Å": 0.89, "the_cell's_moment_μB": 0, "highest_filled_orbital": {"eV": -0.42, "percent_on_the_guest": 0}, "lowest_empty_orbital": {"eV": 2.59, "percent_on_the_guest": 0}}, "0": {"nearest_atoms_Å": {"O": [1.37, 1.37, 2.59, 2.76, 2.77, 3.18, 3.19], "Ti": [2.57, 3.15, 3.15, 3.51], "Ba": [3.15]}, "guest_off_its_site_Å": 1.3, "largest_move_of_a_host_atom_Å": 0.45, "the_cell's_moment_μB": 0, "highest_filled_orbital": {"eV": 0.97, "percent_on_the_guest": 51}, "lowest_empty_orbital": {"eV": 2.56, "percent_on_the_guest": 0}}}}, "HSE06": {"moments_and_shares": "Hirshfeld's and Voronoi's, in our DFT code", "nearest_atoms_of_the_replaced_atom_Å": {"O": [2.78, 2.79, 2.79, 2.79, 2.81, 2.81, 2.82, 2.82, 2.93, 2.93, 2.93, 2.94]}, "by_charge": {"+2": {"nearest_atoms_Å": {"O": [1.27, 1.28, 1.3, 2.97, 3.01, 3.03, 3.19, 3.19], "Ti": [2.67, 2.68, 3.39], "Ba": [2.81]}, "guest_off_its_site_Å": 1.73, "largest_move_of_a_host_atom_Å": 0.9, "the_cell's_moment_μB": 0, "highest_filled_orbital": {"eV": -0.47, "percent_on_the_guest": 0}, "lowest_empty_orbital": {"eV": 3.88, "percent_on_the_guest": 0}}, "0": {"nearest_atoms_Å": {"O": [1.35, 1.35, 2.61, 2.79, 2.79, 3.21, 3.21, 3.49], "Ti": [2.56, 3.17, 3.18], "Ba": [3.15]}, "guest_off_its_site_Å": 1.32, "largest_move_of_a_host_atom_Å": 0.44, "the_cell's_moment_μB": 0, "highest_filled_orbital": {"eV": 1.22, "percent_on_the_guest": 61}, "lowest_empty_orbital": {"eV": 3.82, "percent_on_the_guest": 0}}}}, "DD-RSH-CAM": {"moments_and_shares": "Hirshfeld's and Voronoi's, in our DFT code", "nearest_atoms_of_the_replaced_atom_Å": {"O": [2.78, 2.79, 2.79, 2.79, 2.81, 2.81, 2.82, 2.82, 2.93, 2.93, 2.93, 2.94]}, "by_charge": {"+2": {"nearest_atoms_Å": {"O": [1.26, 1.27, 1.29, 2.99, 3.0, 3.02, 3.16, 3.17], "Ti": [2.65, 2.66, 3.43], "Ba": [2.82]}, "guest_off_its_site_Å": 1.75, "largest_move_of_a_host_atom_Å": 0.91, "the_cell's_moment_μB": 0, "highest_filled_orbital": {"eV": -0.47, "percent_on_the_guest": 0}, "lowest_empty_orbital": {"eV": 4.88, "percent_on_the_guest": 0}}, "0": {"nearest_atoms_Å": {"O": [1.34, 1.34, 2.61, 2.8, 2.81, 3.23, 3.23, 3.48], "Ti": [2.55, 3.18, 3.18], "Ba": [3.14]}, "guest_off_its_site_Å": 1.34, "largest_move_of_a_host_atom_Å": 0.43, "the_cell's_moment_μB": 0, "highest_filled_orbital": {"eV": 1.37, "percent_on_the_guest": 62}, "lowest_empty_orbital": {"eV": 4.81, "percent_on_the_guest": 0}}}}}, "structure": {"host": {"relaxed_in": "r²SCAN", "relaxed_by": "our DFT code", "cell": {"a": 3.972, "c": 4.113}, "sites": [["Ba", "1a", 0, 0, 0], ["Ti", "1b", 0.5, 0.5, 0.4818], ["O", "1b", 0.5, 0.5, 0.0394], ["O", "2c", 0.5, 0, 0.5223]], "starting_structure": "a measured one from the Crystallography Open Database"}, "defect_in_r²SCAN": {"supercell_vectors_Å": [[-3.972, -7.944, -4.113], [3.972, -7.944, 4.113], [-7.944, 3.972, 4.113]], "the_16_nearest_atoms_from_the_guest_by_charge_Å": {"+2": [["O", -1.16, 0.54, -0.06], ["O", 1.17, 0.54, -0.06], ["O", 0.01, -1.31, -0.13], ["Ti", 2.14, -1.53, -0.44], ["Ti", -2.14, -1.55, -0.45], ["Ba", 0.02, 0.69, -2.73], ["O", -0.01, 2.88, -0.38], ["O", -2.03, -1.42, 1.66], ["O", 2.04, -1.42, 1.71], ["O", 1.93, -1.29, -2.24], ["O", -1.92, -1.28, -2.26], ["Ti", 1.85, 2.78, -0.41], ["Ti", -1.96, 2.78, -0.46], ["O", 2.0, 2.63, 1.7], ["O", -2.0, 2.64, 1.7], ["Ba", -0.02, -3.43, 1.65]], "0": [["O", 0.37, -1.15, -0.63], ["O", -1.15, 0.38, -0.64], ["Ti", -1.67, -1.67, -1.02], ["O", -1.6, -1.61, 1.24], ["O", 2.55, 0.51, -0.92], ["O", 0.51, 2.55, -0.95], ["Ba", 0.5, 0.49, -3.07], ["Ti", -1.51, 2.59, -0.97], ["Ti", 2.61, -1.49, -0.96], ["O", -1.52, 2.52, 1.21], ["O", 2.52, -1.52, 1.21], ["Ti", 2.38, 2.38, -0.99], ["O", -1.49, -1.49, -2.84], ["O", -1.52, 0.49, 3.24], ["O", 0.49, -1.54, 3.23], ["Ba", -3.47, 0.48, 1.13]]}}}, "notes": {"on all the methods": ["By its imaginary polar vibration the perfect crystal would distort at 0 K, and these numbers are for the undistorted form.", "Charges from +2 to 0 were calculated, in a supercell of 60 atoms whose images lie 9.8 Å apart. There, at one mean-value k-point, away from Γ, VASP relaxed 44 defect structures with PBEsol, and then, with r²SCAN, the best at each charge that the defect held. A relaxation stops, often at its first step in the second functional, once it is predicted to gain under 4 meV more in the first or 8 meV in the second (16 after its first step), and that gain is counted. One that runs out of steps may have up to 50 meV left. The size correction (after Kumagai and Oba) uses a static permittivity taken as 21 to over 200 by axis. In our DFT code's perturbation theory with r²SCAN a polar vibration is imaginary, at 130i cm⁻¹, so the crystal has no static permittivity of its own, and that vibration is taken as real and very soft. Of the structures in PBEsol, 24 began from random distortions, at charges of +2 and 0. Where PBEsol left other forms near the best there, the lowest few were relaxed in r²SCAN too. Last, three in PBEsol began from the best structure of a nearby charge, which led to a lower state at a charge of +2. That stage, with its finds carried to nearby charges, lowered the first supercell's own state by 0.08 eV at +2.", "No run was made at a negative charge, since the search stops where PBEsol shows no level of the defect's own for more electrons, so such a state isn't ruled out.", "Only the nearest neighbours are listed, so longer bonds may be left out.", "Every value leaves out spin–orbit coupling, which in r²SCAN hardly changes the host's gap.", "The host was relaxed with its symmetry kept. On a coarser k-mesh that both codes took, VASP's gap with the supercell's PAW files differs from our DFT code's in HSE06 by −0.095 eV (−2.9%), and in DD-RSH-CAM by −0.104 eV (−2.4%). The conduction-band bottom is set by our DFT code's gap, so depths below it from VASP's cells would change by as much against VASP's own.", "DD-RSH-CAM's share of exact exchange comes from the electronic permittivity in r²SCAN, and wasn't made self-consistent. Fitted to the screening in the random-phase approximation on r²SCAN's bands, its inverse range is 1.45 Å⁻¹.", "The search can still miss a lower structure. In 91 settled defects of a random sample, twelve further random starting structures at each charge that they held lowered the least energy at some Fermi level by over 0.1 eV in 11, in r²SCAN's first supercell. The median of those falls was 0.4 eV (17% of the gap), and the largest 1.9 eV. Counting unstable charges too, 27 of 424 states fell by over 0.1 eV. This record's values include no such further random structures.", "At a charge of +2, the search's last stage replaced its earlier state, for a gain of under 0.5 eV. That earlier state could still be the lower in a larger supercell or a hybrid.", "To scale any error here, 0.1 eV is 3% of this crystal's gap in HSE06. The tests and other runs of ours that the methods' notes cite mostly used earlier builds of the programs."], "on r²SCAN": ["Aligned by the mean electrostatic potential, HSE06's valence-band top lies 0.73 eV below r²SCAN's, and its conduction-band bottom 0.40 eV above r²SCAN's, whose gap is 2.18 eV with the supercell's settings. Unless it is said below, a deep level stays put while those edges move, so its depth changes by that edge's shift.", "With r²SCAN, VASP also relaxed the states that are stable or nearly so in a larger supercell, of 130 atoms whose images lie 12.6 Å apart, and corrected them likewise. That changed their energies by −0.11 eV at +2, −0.05 eV at +1 and 0.00 eV at 0. The results include those changes, while the structures are the first cell's. Any other charge takes the change of the nearest one that was repeated. Counting from the valence-band top, the first cell alone gave (+2/0) at 3.03 eV. A still larger cell might move the formation energy by up to as much again, either way.", "The level (+2/0) takes more than one electron at once (negative U), and there the charge +1 lies 0.22 eV higher by a hydrogen-like estimate.", "At a charge of +2, it has 6 O at 1.28 to 3.01 Å, where Ba had 12 O at 2.79 to 2.93 Å (of which 6 O are now 3.72 to 4.56 Å away), and lies 1.7 Å off the site, and 2 O atoms have moved 0.9 Å towards the defect's site. At a charge of 0, it has 5 O at 1.37 to 2.77 Å, where Ba had 12 O at 2.79 to 2.93 Å (of which 7 O are now 3.18 to 4.14 Å away), and lies 1.3 Å off the site.", "O₂ is taken as no richer than at 1000 K and 1 bar, and all else is at 0 K. With the Fermi level less than 0.87 eV above the valence-band top its energy is below zero, so it would form until it had pushed the Fermi level back.", "In such a compound of Ti, HSE06's gap may be too wide as well as too narrow, and the levels' depths err with it. The edges' error also passes into the formation energies of charged states, and of those with a shallow or localised carrier.", "The chemical potentials rest on energies at 0 K in r²SCAN, by our DFT code, of the elements, the host and any competing phases, each relaxed within its symmetry and searched for lower magnetic states in small cells. Those phases were picked from lists of known and predicted crystals by earlier calculations and learned potentials' estimates, so one may have been missed. Unmeasured cells that seem to be only the host with a little of the guest weren't counted."], "on HSE06": ["Our DFT code then relaxed the perfect cell and three of the defect's structures in HSE06, on the same lattice. The perfect cell's atoms moved by up to 0.03 Å, which gained 0.16 eV, and the defect's structures were given the same moves beforehand. The valence-band top and the gap of 3.35 eV are HSE06's by our DFT code for the crystal's own cell, whose atoms were relaxed likewise, but on a k-mesh and with its symmetry kept. That widened the gap by 0.04 eV.", "At each structure's end our DFT code searched for a lower electronic state, with the net spin free. The atoms were held in that search, so it can miss a state that is lower only once they have moved. For the states that count it found none more than 0.03 eV lower.", "With r²SCAN, VASP also relaxed the states that are stable or nearly so in a larger supercell, of 130 atoms whose images lie 12.6 Å apart, and corrected them likewise. That changed their energies by −0.11 eV at +2, −0.05 eV at +1 and 0.00 eV at 0. HSE06 wasn't run in that cell, and its energies at those charges are given the same changes. Any other charge takes the change of the nearest one that was repeated.", "As the Fermi level rises through the gap, the defect's charge goes from +2 to 0. (+2/0) lies 3.34 eV above the valence-band top and 0.00 eV below the conduction-band bottom. It takes more than one electron at once, but there the charge +1 lies 0.00 eV higher by a hydrogen-like estimate, so near that a negative U isn't shown. No negative state was found to be stable in the gap.", "Counting from the valence-band top, the study from r²SCAN's energies, in HSE06's gap of 3.31 eV on r²SCAN's structure, has (+2/0) at 3.08 eV.", "At a charge of +2, it has 5 O at 1.27 to 3.01 Å, where Ba had 12 O at 2.78 to 2.94 Å (of which 7 O are now 3.03 to 4.60 Å away), and lies 1.7 Å off the site, and 2 O atoms have moved 0.9 Å towards the defect's site. At a charge of 0, it has 5 O at 1.35 to 2.79 Å, where Ba had 12 O at 2.78 to 2.94 Å (of which 7 O are now 3.21 to 4.18 Å away), and lies 1.3 Å off the site.", "The defect's own relaxation in HSE06 gained 0.09 eV at +2, 0.08 eV at +1 and 0.08 eV at 0.", "In such a compound of Ti, HSE06's gap may be too wide as well as too narrow, and the levels' depths err with it."], "on DD-RSH-CAM": ["Our DFT code then relaxed the perfect cell and three of the defect's structures in DD-RSH-CAM, on the same lattice. The perfect cell's atoms moved by up to 0.04 Å, which gained 0.24 eV, and the defect's structures were given the same moves beforehand. The valence-band top and the gap of 4.31 eV are DD-RSH-CAM's by our DFT code for the crystal's own cell, whose atoms were relaxed likewise, but on a k-mesh and with its symmetry kept. That widened the gap by 0.05 eV. DD-RSH-CAM's share of exact exchange falls from 100% at short range to 18% at long range, which is the inverse of the crystal's electronic permittivity, and is half way between at 0.3 Å. Where a band edge is made of d levels whose shell isn't full, DD-RSH-CAM's gap can be far too wide: by 1 to 3 eV in the monoxides from MnO to NiO (Liu et al., 2020, J. Phys.: Condens. Matter 32, 015502). In our tests it is 0.7 eV too wide in TiO₂, whose shell is empty, and in LiCoO₂, whose cobalt has no moment, it is 6.5 eV where HSE06 gives 4.2.", "At each structure's end our DFT code searched for a lower electronic state, with the net spin free. The atoms were held in that search, so it can miss a state that is lower only once they have moved. For the states that count it found none more than 0.03 eV lower.", "With r²SCAN, VASP also relaxed the states that are stable or nearly so in a larger supercell, of 130 atoms whose images lie 12.6 Å apart, and corrected them likewise. That changed their energies by −0.11 eV at +2, −0.05 eV at +1 and 0.00 eV at 0. DD-RSH-CAM wasn't run in that cell, and its energies at those charges are given the same changes. Any other charge takes the change of the nearest one that was repeated.", "As the Fermi level rises through the gap, the defect's charge goes from +2 to 0. (+2/0) lies 3.96 eV above the valence-band top and 0.35 eV below the conduction-band bottom. It takes more than one electron at once (negative U), and there the charge +1 lies 0.35 eV higher by a hydrogen-like estimate. No negative state was found to be stable in the gap.", "Counting from the valence-band top, the study from r²SCAN's energies, in HSE06's gap of 3.3 eV, has (+2/0) at 3.08 eV. That puts (+2/0) 0.22 eV below HSE06's conduction-band bottom.", "At a charge of +2, it has 5 O at 1.26 to 3.02 Å, where Ba had 12 O at 2.77 to 2.95 Å (of which 7 O are now 3.00 to 4.61 Å away), and lies 1.8 Å off the site, and 2 O atoms have moved 0.9 Å towards the defect's site. At a charge of 0, it has 5 O at 1.34 to 2.81 Å, where Ba had 12 O at 2.77 to 2.95 Å (of which 7 O are now 3.23 to 4.19 Å away), and lies 1.3 Å off the site.", "The defect's own relaxation in DD-RSH-CAM gained 0.20 eV at +2, 0.13 eV at +1 and 0.12 eV at 0."]}, "run_times": ["HSE06 single point, with a search for lower states, in our DFT code (60 atoms): 375 s on 8 vCPUs (Intel Xeon).", "HSE06 relaxation, with a search for lower states, in our DFT code, 4 runs (60 atoms): 280 to 681 s each on 8 vCPUs (AMD EPYC, Intel Xeon).", "HSE06 band edges of the host in our DFT code (5 atoms): 8 s on 16 vCPUs (AMD EPYC).", "HSE06 relaxation of the host's own cell in our DFT code (5 atoms): 14 s on 8 vCPUs (AMD EPYC).", "HSE06 band edges of the host in our DFT code (5 atoms): 40 s on 8 vCPUs (Intel Xeon).", "DD-RSH-CAM single point, with a search for lower states, in our DFT code (60 atoms): 703 s on 8 vCPUs (Intel Xeon).", "DD-RSH-CAM relaxation, with a search for lower states, in our DFT code, 4 runs (60 atoms): 461 to 1,825 s each on 8 vCPUs (AMD EPYC, Intel Xeon).", "DD-RSH-CAM band edges of the host in our DFT code (5 atoms): 9 s on 16 vCPUs (AMD EPYC).", "DD-RSH-CAM relaxation of the host's own cell in our DFT code (5 atoms): 21 s on 8 vCPUs (AMD EPYC).", "DD-RSH-CAM band edges of the host in our DFT code (5 atoms): 21 s on 8 vCPUs (AMD EPYC).", "HSE06 single point of a reference in our DFT code, 2 runs (1 to 4 atoms): 19 to 24 s each on 8 vCPUs (AMD EPYC).", "r²SCAN single point, with a search for lower states, in our DFT code, 3 runs (60 atoms): 35 to 310 s each on 8 vCPUs (AMD EPYC, Intel Xeon).", "r²SCAN single point of a reference in our DFT code, 2 runs (1 to 4 atoms): 2 to 4 s each on 8 vCPUs (AMD EPYC)."]}